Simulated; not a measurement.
{"formula": "Sr2SnSe3F2", "space_group": "Pnma", "property": "electric field gradients and quadrupole couplings", "method": {"name": "r²SCAN", "program": "dft", "known_error": "In our tests on 74 crystals, 83 quadrupole couplings of various elements lay typically 10% from the measured ones, and within 25% four times in five, though small ones can be far off."}, "notes": ["The gradients are for atoms at rest. Vzz is the tensor's principal value of largest size. A coupling is the size of eQVzz/h, for the isotope's tabulated quadrupole moment Q (Stone, IAEA, INDC(NDS)-0833, 2021). A site's number counts its element's sites in the structure's order.", "Spin–orbit coupling is left out, which can move the gradients at and beside Sn. In our tests it moved some heavy elements' by next to nothing, and Bi's in Bi₂Se₃ by over half.", "The remaining notes are on the crystal's structure and ground state.", "The gap in r²SCAN is typically 20 to 30% too narrow, by our tests.", "With spin–orbit coupling a gap in r²SCAN is usually too narrow, so it needn't be nearer the real one than the gap without."], "caution": "The crystal's structure or ground state is in some doubt; see the notes after the results.", "structure": {"cell": {"a": 6.154, "b": 19.469, "c": 6.141}, "sites": [["Sr", "8d", 0.2458, 0.0688, 0.0042], ["Sn", "4c", 0.3517, 0.25, 0.4205], ["Se", "4c", 0.263, 0.25, 0.009], ["Se", "8d", 0.2418, 0.1301, 0.5122], ["F", "8d", 0.0013, 0.0007, 0.7465]], "relaxed_in": "r²SCAN", "starting_structure": "a measured one from the Crystallography Open Database"}, "values": {"sites": {"Sr": {"Vzz_1e21_V_per_m2": 3.65, "asymmetry": 0.11, "Vzz_axis": "at 62° to its shortest bond (to F)", "isotope": "87Sr", "quadrupole_coupling_size_MHz": 26.9, "highest_NQR_line_MHz": 4.48}, "Sn": {"Vzz_1e21_V_per_m2": -13.3, "asymmetry": 0.42}, "Se1": {"Vzz_1e21_V_per_m2": -34.0, "asymmetry": 0.26}, "Se2": {"Vzz_1e21_V_per_m2": 38.7, "asymmetry": 0.05}, "F": {"Vzz_1e21_V_per_m2": -0.84, "asymmetry": 0.06}}}, "ground_state": {"method": "r²SCAN", "program": "dft", "energy_above_hull_meV_per_atom": 0, "magnetic_order": "none"}, "notes_on_the_results": {"notes": ["Among the atoms of Sr, Vzz lies along 4 different directions.", "The remaining notes are on the crystal's structure and ground state.", "The ground state's band edges weren't searched for again with spin–orbit coupling, so its gap with that may be too wide."]}, "run_times": {"this_property": ["r²SCAN single point with electric field gradients (32 atoms, 50 k-points): 20 s on 16 vCPUs (AMD EPYC)."]}}